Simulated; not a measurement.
{"property": "capture of carriers at a defect's level", "host": "α-quartz SiO₂", "formula": "SiO2", "space_group": "P3_221", "defect": "Zr on a site of Si next to a vacancy of Si", "symbol": "Zr_Si–v_Si", "level": "(0/-1)", "series": ["Capture at the levels of Zr_Si–v_Si in α-quartz SiO₂", "Capture at the (0/-1) level of Zr_Si in α-quartz SiO₂, alone and with a neighbouring defect", "Capture at the (0/-1) level of v_Si in α-quartz SiO₂, alone and with a neighbouring defect"], "method": "Every value is calculated by DFT, and not measured, in our plane-wave PAW DFT code. Each is under its method's name: the screened hybrid HSE06; DD-r²SCAN, which is r²SCAN with a share of 1/ε∞ = 0.417 of unscreened exact exchange; the middle-range hybrid HISS; or plain r²SCAN, whose gap is too narrow. The cell has 144 sites, on r²SCAN's lattice, with one mean-value k-point and smooth cutoffs centred on 510 eV (HSE06 and HISS) and 540 eV (DD-r²SCAN and r²SCAN). Each charge's start came from a search of many sites, shapes and spins in r²SCAN and HSE06, on an earlier build. HSE06 relaxed those starts. To find two states that a downhill path joins, one charge's structure is then given the other charge and relaxed. Each method relaxed both states at those spins, and followed each along the line through the minima, with closed shells kept unpolarised. Lower electronic states were searched for at both minima's structures, and not at the other points. The points take a looser SCF tolerance than the default, which moved a test's energy by under 0.2 meV. Where the carrier leaves its orbital on the defect, the difference of the two curves is extended as a straight line. Levels have Kumagai and Oba's correction (Phys. Rev. B 89, 195205), and count from that method's own band edges. The ions beyond the cell are added, as a second vibration that a point charge displaces, to the relaxation energies, Huang–Rhys factors, light, barriers and cross-sections. Cross-sections follow Alkauskas, Yan and Van de Walle (Phys. Rev. B 90, 075202), on each method's anharmonic curves. All take HSE06's electron–phonon coupling with the bands within 26 meV of the edge, uncorrected for the cell's charge, and a point charge's Sommerfeld factor at HSE06's harmonic mean mass. That analysis is by our own code. There is no spin–orbit coupling, dispersion term, vibrational entropy or narrowing of the gap by vibrations.", "lab_check": {"result": "This kind missed most of the marks that were set before it was compared with measurements. Only its levels passed. The figures are HSE06's, mostly for Si, Ge and GaN, and no gate oxide or silicon nitride was checked.", "levels": "Passed in HSE06 and DD-r²SCAN, and missed in the other two. 55 of 57 were found, and missed by 0.13 eV on average (10% of the gap), and by up to 0.67. DD-r²SCAN's missed by 0.13, HISS's by 0.18 and r²SCAN's by 0.28. Differences within a host missed by 0.14 eV, which is 90% of their mean size, though those over 0.2 eV had the right sign in 93% of pairs. The only three in oxides (Ga₂O₃ and ZnO) were all about 0.4 eV too shallow (34 to 71% of their depth). HSE06's gaps of GaN and AlN are 8% too narrow, and the other hybrids' 5 to 16% too wide. Oxides' gaps may be further off.", "relaxation_energies": "Missed. 20 were too large by 0.17 eV on average (53% of the measured mean), as an offset and not a factor, and the other hybrids' were larger still. In GaN about 0.07 eV of that comes from how the measured ones are defined. Changes within a host were good to 28%, and those over 0.1 eV had the right sign in 96% of pairs. Ten phonon energies were 37% too low, largely as they leave out the ions beyond the cell.", "light": "Missed. All 16 energies were too low, by 0.45 eV on average (17%; DD-r²SCAN's missed by 12% and HISS's by 11%) and by up to 1.3 in ZnO, though changes over 0.2 eV within a host all had the right sign. Ten widths in GaN were within 11% on average, but their order was unreliable.", "cross_sections": "Missed badly. 30 of 44 got a value. The 16 that release under three times their relaxation energy were off by a median factor of 10, and by up to 10⁵. The other 14 were off by a median factor of about 6,000, and by up to 10¹⁰ or more, nearly all too low, as were all 7 at attractive centres.", "barriers": "Missed. The cross-sections' own had a value for only 11, which missed by 0.02 eV on average, or as much as their size. Of the 16 classical barriers on the curves, 8 were under 0.1 eV, and the rest were 0.12 to 2.3 eV. So a high barrier or a small cross-section here doesn't show that the real capture is slow."}, "known_error": "A random sample, of 69 levels of 25 defects, was repeated in HSE06 in a cell about twice as large, at one k-point. In gaps over 2 eV the levels moved by 0.3% of the gap on average, the relaxation energies by 1.5% of their mean and the barriers by 5% of theirs. In narrower gaps those were 1.3%, 7% and 27%, the last mostly in a few cases. Cross-sections typically moved under twofold, but at worst by over 10⁵ (in Ge). By the later, fuller set of those repeats, about one in nine distances between the minima, and one in seven Huang–Rhys factors, moved by 10% or more. Searching 26 crossings in all coordinates changed their barriers by about 20% of their mean, and lowered 5 by over 0.1 eV. In a small cell, VASP's HSE06 repeated 172 sums of the two relaxation energies to 0.3% of their mean in the wider gaps, and to 0.5% in the narrower. In one more it ended in another electronic state, and was 55% higher. A barrier that rests on an extended curve is rough. Searching 61 defects again, with three times the random moves, found a lower state at 7 of their 183 stable charges (4%).", "definitions": "Q is the mass-weighted distance along the straight line from the higher charge's minimum (x = 0) to the lower's (x = 1). A charge's relaxation energy is its energy at the other's structure above its own minimum. Its phonon energy is from the cell's curvature along Q about that minimum, and its Huang–Rhys factor counts the phonons in its relaxation. A barrier on the curves is the least classical energy at which the two states meet, with the carrier at its band's edge. Tunnelling or a crossing off the line can make a real activation energy far lower, and a repulsive centre's field adds to it. Marcus's is (released − λ)²/4λ, for the mean relaxation energy λ, where the two are within twofold. A capture is inverted if it releases more than the final charge's relaxation energy. Light's energies are vertical ones, between the level and that band's edge. They're given where they lie in the gap and both charges keep the carrier on the defect, and don't show that it glows. A width is at half height, for a Gaussian. It takes one vibration along the line for all those in the cell, and so is narrower than they would give wherever soft and stiff ones both take part. A cross-section is for direct capture by many phonons alone, into one final structure, and is the coefficient over √(3kT/m), with the density-of-states mass. It leaves out capture through excited or hydrogen-like states, other vibrations, Auger capture and light, so a real one can be far larger. The carrier is taken to be in its band, though many oxides trap holes by themselves. A host's atom between the sites, with an empty site beside it, has sometimes just swung aside by about 1 Å, with its bonds whole. A small v is a vacancy.", "notes_with_values_in_HSE06_unless_they_name_another_method": ["Some of these results are doubtful; see the notes after them."], "band_gap_eV": {"HSE06": 7.82, "DD-r²SCAN": 10.58, "HISS": 8.97, "r²SCAN": 6.61}, "level_above_valence_band_eV": {"HSE06": 2.56, "DD-r²SCAN": 3.88, "HISS": 3.05, "r²SCAN": 1.64}, "distance_between_the_minima_u½Å": {"HSE06": 9.52, "DD-r²SCAN": 9.35, "HISS": 9.48, "r²SCAN": 8.87}, "longest_move_of_an_atom_Å": {"HSE06": 1.33, "DD-r²SCAN": 1.33, "HISS": 1.34, "r²SCAN": 1.28}, "part_of_each_relaxation_energy_from_ions_beyond_the_cell_eV": 0.33, "states": [{"charge": 0, "net_spin_μB": 0, "structure_in_HSE06": "One O lies between the sites, with 2 O at 1.41 to 1.43 Å and 1 Zr at 2.52 Å. One Zr lies about midway between a 4-fold site of Si and a 2-fold site of O, both empty, with 6 O at 1.89 to 2.84 Å. A 4-fold site of Si is empty, 1.27 Å from the O and 2.27 Å from the Zr. Those two atoms are 2.52 Å apart.", "relaxation_energy_eV": {"HSE06": 2.54, "DD-r²SCAN": 3.39, "HISS": 3.14, "r²SCAN": 1.59}, "phonon_energy_meV": {"HSE06": 35, "DD-r²SCAN": 42, "HISS": 40, "r²SCAN": 30}, "Huang_Rhys_factor": {"HSE06": 67.0, "DD-r²SCAN": 76.0, "HISS": 72.0, "r²SCAN": 45.0}}, {"charge": -1, "net_spin_μB": 1, "structure_in_HSE06": "One O lies between the sites, with 1 O at 1.31 Å and 1 Zr at 2.42 Å. One O lies between the sites, with 1 Si at 1.59 Å and 1 Zr at 2.10 Å. One Zr lies 0.74 Å from a 2-fold site of O, with 6 O at 1.96 to 2.42 Å. A 4-fold site of Si is empty, 3.16 Å from the O, 2.93 Å from the O and 1.03 Å from the Zr. A 4-fold site of Si is empty, 1.74 Å from the O, 1.64 Å from the O and 2.04 Å from the Zr. A 2-fold site of O is empty, 2.97 Å from the O, 1.43 Å from the O and 3.15 Å from the Zr.", "relaxation_energy_eV": {"HSE06": 4.97, "DD-r²SCAN": 5.82, "HISS": 5.68, "r²SCAN": 4.33}, "phonon_energy_meV": {"HSE06": 26, "DD-r²SCAN": 26, "HISS": 26, "r²SCAN": 24}, "Huang_Rhys_factor": {"HSE06": 180.0, "DD-r²SCAN": 220.0, "HISS": 200.0, "r²SCAN": 170.0}}], "electron_capture": {"reaction": "Zr_Si–v_Si(0) + e⁻ → Zr_Si–v_Si(-1)", "centre": "neutral", "energy_released_eV": {"HSE06": 5.26, "DD-r²SCAN": 6.7, "HISS": 5.92, "r²SCAN": 4.97}, "barrier_rests_on_an_extended_curve_in": "HSE06, HISS and r²SCAN", "barrier_on_the_curves_eV": {"HSE06": 0.0, "DD-r²SCAN": "not found, as the level stops moving", "HISS": 0.0, "r²SCAN": 0.02}, "Marcus's_barrier_eV": {"HSE06": 0.15, "DD-r²SCAN": 0.24, "HISS": 0.13}, "emitted_light_eV": {"HSE06": 0.29, "DD-r²SCAN": 0.88, "HISS": 0.24, "r²SCAN": 0.64}, "absorbed_light_that_frees_the_carrier_eV": {"HSE06": 7.8, "DD-r²SCAN": 10.09, "r²SCAN": 6.56}, "no_cross_section": "No usable electron–phonon coupling was obtained."}, "hole_capture": {"reaction": "Zr_Si–v_Si(-1) + h⁺ → Zr_Si–v_Si(0)", "centre": "attractive", "energy_released_eV": {"HSE06": 2.56, "DD-r²SCAN": 3.88, "HISS": 3.05, "r²SCAN": 1.64}, "barrier_on_the_curves_eV": {"HSE06": 0.0, "HISS": 0.0, "r²SCAN": 0.0}, "Marcus's_barrier_eV": {"HSE06": 0.09, "DD-r²SCAN": 0.03, "HISS": 0.1}, "emitted_light_eV": {"DD-r²SCAN": 0.49}, "absorbed_light_that_frees_the_carrier_eV": {"HSE06": 7.53, "DD-r²SCAN": 9.7, "HISS": 8.73, "r²SCAN": 5.97}, "doubts_on_the_cross_section": "The coupling was taken at a minimum beyond the stretch over which the curves follow one orbital, so it may be another orbital's. A value over 1.0e-14 cm² passes what s-wave scattering allows at 300 K, so it only shows that the capture is very fast.", "direct_multiphonon_cross_section_at_300_K_cm²": {"HSE06": 6.8e-12, "DD-r²SCAN": 7.3e-13, "HISS": 7e-12, "r²SCAN": 6.5e-12}, "its_range_among_the_hybrids_in_decades": 1.0, "in_HSE06": {"coupling_eV_per_u½Å": 0.015, "coupling_taken_at": "Zr_Si–v_Si(0)", "Sommerfeld_factor_at_300_K": 63.0, "coefficient_at_300_K_cm³_per_s": 3.8e-05, "cross_section_cm²": {"150 K": 1.4e-11, "450 K": 4.4e-12}, "its_activation_energy_near_300_K_eV": -0.03}}, "agreement_between_methods": {"the_level_lies": {"in the gap's lower half": "HSE06, DD-r²SCAN, HISS and r²SCAN"}, "the_lower_barrier_on_the_curves_is": {"neither, within 0.05 eV or both too high": "HSE06, HISS and r²SCAN"}, "the_electron's_capture_is": {"inverted": "HSE06, DD-r²SCAN, HISS and r²SCAN"}, "the_hole's_capture_is": {"inverted": "HSE06, DD-r²SCAN and r²SCAN", "not inverted": "HISS"}, "range_of_λ_among_the_hybrids_as_percent_of_its_mean": 20}, "atoms_in_HSE06": {"orbital_that_takes_the_carrier": "By Löwdin's projections at x = 0.5 and one k-point, which can make like atoms differ, it has 42% on O1 (mostly p), 32% on O2 (mostly p) and 19% on O3 (mostly p), and 1% on the half of the atoms that is furthest from the defect.", "bonds_and_near_distances_that_change_most_Å_from_0_to_-1": ["O1–O2 1.430 → 2.662", "O3–O2 2.308 → 3.050", "O2–Zr1 2.842 → 2.101", "O2–Si1 1.711 → 1.589", "O5–Zr1 1.890 → 2.008", "O1–O3 1.409 → 1.310", "O4–O3 2.736 → 2.833", "O1–Zr1 2.517 → 2.422", "O4–O2 2.741 → 2.785"], "columns": "atom | place at x = 0, in Å from the defect's middle | move to x = 1, in Å | moments at x = 0 and 1, in μB | Bader charges likewise", "nearest_atoms": ["O1 | 0.24 1.06 -0.10 | 0.79 -0.56 -0.91 | 0.00 0.62 | -0.12 -0.24", "Zr1 | 0.39 -1.33 0.67 | -0.14 0.26 -0.01 | 0.00 0.01 | 2.75 2.81", "O2 | -1.07 1.10 0.47 | 0.36 -0.33 0.52 | 0.00 0.02 | -0.79 -1.55", "O3 | 0.13 1.05 -1.50 | 0.07 -0.12 -0.42 | 0.00 0.30 | -0.77 -0.63", "O4 | -1.05 -1.32 -0.81 | -0.15 0.04 -0.01 | 0.00 0.00 | -1.53 -1.55", "O5 | 1.04 -2.92 -0.13 | 0.00 0.20 -0.03 | 0.00 0.00 | -1.47 -1.54", "O6 | -0.46 -2.10 2.22 | -0.03 0.01 -0.05 | 0.00 0.00 | -1.48 -1.50", "O7 | 2.10 -1.12 1.79 | -0.07 0.12 0.00 | 0.00 0.00 | -1.54 -1.56", "Si1 | -1.48 2.52 1.34 | 0.09 -0.37 0.06 | 0.00 0.00 | 3.33 3.33", "O8 | -1.92 3.72 0.39 | 0.09 -0.53 -0.17 | 0.00 0.00 | -1.68 -1.68"]}, "curves_in_HSE06": {"columns": "x | Q in u½Å | the cell's energy in eV above its own minimum, of Zr_Si–v_Si(0) | of Zr_Si–v_Si(-1). Brackets mark a point that the curve leaves out, as one charge's electrons are changing their state there or before it, and a dash one that wasn't obtained.", "points": ["-0.37 | -3.56 | 2.565 | –", "-0.28 | -2.66 | 1.402 | –", "-0.19 | -1.82 | 0.620 | (5.309)", "-0.12 | -1.13 | 0.220 | (5.040)", "0.00 | 0.00 | 0.000 | (4.639)", "0.10 | 0.95 | 0.111 | 3.685", "0.20 | 1.90 | 0.362 | 2.690", "0.30 | 2.86 | 0.662 | 1.972", "0.40 | 3.81 | 0.965 | 1.470", "0.50 | 4.76 | 1.251 | 1.090", "0.60 | 5.71 | 1.511 | 0.769", "0.70 | 6.67 | 1.737 | 0.483", "0.80 | 7.62 | 1.908 | 0.240", "0.90 | 8.57 | 2.049 | 0.067", "1.00 | 9.52 | 2.206 | 0.000", "1.15 | 10.93 | 2.575 | 0.183", "1.26 | 12.03 | 3.073 | 0.625", "1.38 | 13.17 | 3.880 | 1.415", "1.51 | 14.36 | (5.064) | 2.605"]}, "host_crystal": {"primitive_cell_Å": ["4.9192 0.0000 0.0000", "-2.4596 4.2602 0.0000", "0.0000 0.0000 5.4160"], "supercell_matrix": [[-2, 1, 0], [-2, -3, 0], [2, 1, 2]], "nearest_image_Å": 13, "means_over_directions_in_r²SCAN": {"optical_permittivity": 2.4, "static_permittivity": 4.5, "mean_longitudinal_optical_phonon_meV": 124}, "masses_of_one_band_and_valley_in_HSE06": {"electron": {"density_of_states": 0.49, "harmonic_mean": 0.49}, "hole": {"density_of_states": 4.2, "harmonic_mean": 3.0}}}, "notes_on_the_results": {"notes_with_values_in_HSE06_unless_they_name_another_method": ["At the other charge's structure Zr_Si–v_Si(0) has a lower electronic state than the one whose values are given: by 0.94 eV in HSE06 (net spin 2 μB), 1.56 eV in DD-r²SCAN (net spin 0 μB), 1.22 eV in HISS (net spin 2 μB) and 0.60 eV in r²SCAN (net spin 2 μB).", "In HSE06, DD-r²SCAN, HISS and r²SCAN the carrier changes its orbital on the defect between the minima. The curves keep to one orbital, so barriers beyond that change are less sure.", "In HSE06, DD-r²SCAN, HISS and r²SCAN an atom moves by over 0.6 Å, so one straight vibration describes the change only roughly.", "In DD-r²SCAN the level stops moving along the line before it reaches the conduction band. An excited state, which an extended curve may follow, or other motions could still take it there, so this doesn't show that electrons are captured slowly.", "A level that involves a strongly relaxed state can depend on the cell. "]}, "run_times": ["HSE06 relaxation and search for lower electronic states in our DFT code, 3 runs (143 atoms): 17 to 26 s each on one H100.", "HSE06 in our DFT code: both charges' relaxations, the points of both curves, and the searches for lower electronic states (143 atoms): 187 s on one H100.", "HSE06 relaxation of the perfect supercell, and band edges in the primitive cell, in our DFT code (144 atoms): 15 s on one H200.", "HSE06 electron–phonon couplings with the band edges in our DFT code (143 atoms): 55 s on one H100.", "DD-r²SCAN in our DFT code: both charges' relaxations, the points of both curves, and the searches for lower electronic states (143 atoms): 407 s on one H100.", "DD-r²SCAN relaxation of the perfect supercell, and band edges in the primitive cell, in our DFT code (144 atoms): 14 s on one H200.", "HISS in our DFT code: both charges' relaxations, the points of both curves, and the searches for lower electronic states (143 atoms): 288 s on one H100.", "HISS relaxation of the perfect supercell, and band edges in the primitive cell, in our DFT code (144 atoms): 24 s on one H200.", "r²SCAN in our DFT code: both charges' relaxations, the points of both curves, and the searches for lower electronic states (143 atoms): 865 s on 32 vCPUs (AMD EPYC 9755).", "r²SCAN relaxation of the perfect supercell, and band edges in the primitive cell, in our DFT code (144 atoms): 10 s on 32 vCPUs (AMD EPYC)."]}